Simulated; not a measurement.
{"series": "Ions by the loss of H from HfH2Clₙ, in the gas", "what_changes": "the number of Cl ligands, n", "about": "These values are gathered from the members' own records, and the series may have further members that aren't given here. A pair of members is compared in the methods that have both. The methods disagree on it if two put it in opposite orders, each by more than any stated margin, and it's otherwise too close to tell if one is within that margin. Signs are counted likewise. A percentage is null where the mean size is within the margin. Agreement between methods doesn't show that they're right.", "quantities": [{"quantity": "the threshold at 0 K of dissociative attachment, with the electron on what is lost, in eV", "methods_and_checks": ["A threshold is the least energy that an electron has to bring for the parts at rest, with no barrier or resonance calculated, and a negative one means that the step gives out energy. Single points in PySCF, in a triple-zeta basis with diffuse functions (quadruple zeta for CCSD(T)), on ωB97X-D3(BJ) structures, with a shared spin–orbit shift and, unless the value is vertical, zero-point energy. A member may never have been made. Each ion has the lowest form that any start reached. Other isomers weren't searched for, and may lie lower. Thresholds of attachment aren't checked against measurements."], "members": [{"member": "e⁻ + HfH2 → HfH + H⁻", "note": "In ωB97M-V, HfH2 is a mixture of spins (⟨S²⟩ is 0.32, against 0.00 for a pure singlet), and no energy is corrected for that.", "ωB97M-V": 2.13, "PBE0-D3(BJ)": 2.33, "r²SCAN-D4": 2.3, "B2GP-PLYP-D3(BJ)": 2.31, "CCSD(T)": 2.11}, {"member": "e⁻ + HfH2Cl → HfHCl + H⁻", "note": "In ωB97M-V, HfHCl is a mixture of spins (⟨S²⟩ is 0.26, against 0.00 for a pure singlet), and no energy is corrected for that.", "ωB97M-V": 2.33, "PBE0-D3(BJ)": 2.52, "r²SCAN-D4": 2.53, "B2GP-PLYP-D3(BJ)": 2.62, "CCSD(T)": 2.37}, {"member": "e⁻ + HfH2Cl2 → HfHCl2 + H⁻", "ωB97M-V": 2.56, "PBE0-D3(BJ)": 2.59, "r²SCAN-D4": 2.53, "B2GP-PLYP-D3(BJ)": 2.72, "CCSD(T)": 2.58}], "agreement": {"margin": 0.05, "all methods": {"on_each_member's_sign": {"agree": 3, "disagree": 0}, "on_each_pair's_order": {"agree": 2, "disagree": 0, "too_close_to_tell": 1}}, "PBE0-D3(BJ) against ωB97M-V": {"on_each_member's_sign": {"agree": 3, "disagree": 0}, "on_each_pair's_order": {"agree": 3, "disagree": 0}, "mean_difference": 0.14, "mean_absolute_difference_as_percent_of_the_mean_size": 6.0, "mean_absolute_difference_in_changes_between_members_as_percent_of_their_mean_size": 39.5}, "r²SCAN-D4 against ωB97M-V": {"on_each_member's_sign": {"agree": 3, "disagree": 0}, "on_each_pair's_order": {"agree": 2, "disagree": 0, "too_close_to_tell": 1}, "mean_difference": 0.113, "mean_absolute_difference_as_percent_of_the_mean_size": 5.7, "mean_absolute_difference_in_changes_between_members_as_percent_of_their_mean_size": 53.5}, "B2GP-PLYP-D3(BJ) against ωB97M-V": {"on_each_member's_sign": {"agree": 3, "disagree": 0}, "on_each_pair's_order": {"agree": 3, "disagree": 0}, "mean_difference": 0.21, "mean_absolute_difference_as_percent_of_the_mean_size": 9.0, "mean_absolute_difference_in_changes_between_members_as_percent_of_their_mean_size": 30.2}, "CCSD(T) against ωB97M-V": {"on_each_member's_sign": {"agree": 3, "disagree": 0}, "on_each_pair's_order": {"agree": 3, "disagree": 0}, "mean_difference": 0.0133, "mean_absolute_difference_as_percent_of_the_mean_size": 1.1, "mean_absolute_difference_in_changes_between_members_as_percent_of_their_mean_size": 14.0}}}, {"quantity": "the threshold at 0 K of dissociative ionisation, in eV", "methods_and_checks": ["A threshold is the least energy that an electron has to bring for the parts at rest, with no barrier or resonance calculated, and a negative one means that the step gives out energy. Single points in PySCF, in a triple-zeta basis with diffuse functions (quadruple zeta for CCSD(T)), on ωB97X-D3(BJ) structures, with a shared spin–orbit shift and, unless the value is vertical, zero-point energy. A member may never have been made. Each ion has the lowest form that any start reached. Other isomers weren't searched for, and may lie lower. The check that follows covers only the members that are marked as within it. On 16 measured thresholds of dissociative ionisation (of halomethanes, three hydrides and three carbonyls), ωB97M-V is off by a mean of 0.25 eV (2.1%), which passes the limit of 3% that was set beforehand, as do its trends."], "members": [{"member": "e⁻ + HfH2 → HfH⁺ + H + 2 e⁻", "note": "In ωB97M-V, HfH2 is a mixture of spins (⟨S²⟩ is 0.32, against 0.00 for a pure singlet), and no energy is corrected for that. In ωB97M-V, HfH⁺ is a mixture of spins (⟨S²⟩ is 0.50, against 0.00 for a pure singlet), and no energy is corrected for that.", "ωB97M-V": 9.66, "PBE0-D3(BJ)": 9.66, "r²SCAN-D4": 9.76, "B2GP-PLYP-D3(BJ)": 9.56, "CCSD(T)": 9.69}, {"member": "e⁻ + HfH2Cl → HfHCl⁺ + H + 2 e⁻", "ωB97M-V": 10.37, "PBE0-D3(BJ)": 10.23, "r²SCAN-D4": 10.32, "B2GP-PLYP-D3(BJ)": 10.25, "CCSD(T)": 10.36}, {"member": "e⁻ + HfH2Cl2 → HfHCl2⁺ + H + 2 e⁻", "ωB97M-V": 10.9, "PBE0-D3(BJ)": 10.72, "r²SCAN-D4": 10.79, "B2GP-PLYP-D3(BJ)": 10.79, "CCSD(T)": 10.89}], "agreement": {"margin": 0.05, "all methods": {"on_each_member's_sign": {"agree": 3, "disagree": 0}, "on_each_pair's_order": {"agree": 3, "disagree": 0}}, "PBE0-D3(BJ) against ωB97M-V": {"on_each_member's_sign": {"agree": 3, "disagree": 0}, "on_each_pair's_order": {"agree": 3, "disagree": 0}, "mean_difference": -0.107, "mean_absolute_difference_as_percent_of_the_mean_size": 1.0, "mean_absolute_difference_in_changes_between_members_as_percent_of_their_mean_size": 14.5}, "r²SCAN-D4 against ωB97M-V": {"on_each_member's_sign": {"agree": 3, "disagree": 0}, "on_each_pair's_order": {"agree": 3, "disagree": 0}, "mean_difference": -0.02, "mean_absolute_difference_as_percent_of_the_mean_size": 0.8, "mean_absolute_difference_in_changes_between_members_as_percent_of_their_mean_size": 16.9}, "B2GP-PLYP-D3(BJ) against ωB97M-V": {"on_each_member's_sign": {"agree": 3, "disagree": 0}, "on_each_pair's_order": {"agree": 3, "disagree": 0}, "mean_difference": -0.11, "mean_absolute_difference_as_percent_of_the_mean_size": 1.1, "mean_absolute_difference_in_changes_between_members_as_percent_of_their_mean_size": 1.6}, "CCSD(T) against ωB97M-V": {"on_each_member's_sign": {"agree": 3, "disagree": 0}, "on_each_pair's_order": {"agree": 3, "disagree": 0}, "mean_difference": 0.00333, "mean_absolute_difference_as_percent_of_the_mean_size": 0.2, "mean_absolute_difference_in_changes_between_members_as_percent_of_their_mean_size": 3.2}}}, {"quantity": "the threshold at 0 K of dissociative attachment, with the electron on what remains, in eV", "methods_and_checks": ["A threshold is the least energy that an electron has to bring for the parts at rest, with no barrier or resonance calculated, and a negative one means that the step gives out energy. Single points in PySCF, in a triple-zeta basis with diffuse functions (quadruple zeta for CCSD(T)), on ωB97X-D3(BJ) structures, with a shared spin–orbit shift and, unless the value is vertical, zero-point energy. A member may never have been made. Each ion has the lowest form that any start reached. Other isomers weren't searched for, and may lie lower. Thresholds of attachment aren't checked against measurements."], "members": [{"member": "e⁻ + HfH2 → HfH⁻ + H", "note": "In ωB97M-V, HfH2 is a mixture of spins (⟨S²⟩ is 0.32, against 0.00 for a pure singlet), and no energy is corrected for that.", "ωB97M-V": 2.67, "PBE0-D3(BJ)": 2.46, "r²SCAN-D4": 2.47, "B2GP-PLYP-D3(BJ)": 2.58, "CCSD(T)": 2.53}, {"member": "e⁻ + HfH2Cl → HfHCl⁻ + H", "ωB97M-V": 2.15, "PBE0-D3(BJ)": 2.19, "r²SCAN-D4": 2.31, "B2GP-PLYP-D3(BJ)": 2.12, "CCSD(T)": 2.06}, {"member": "e⁻ + HfH2Cl2 → HfHCl2⁻ + H", "ωB97M-V": 2.28, "PBE0-D3(BJ)": 2.16, "r²SCAN-D4": 2.16, "B2GP-PLYP-D3(BJ)": 2.17, "CCSD(T)": 2.11}], "agreement": {"margin": 0.05, "all methods": {"on_each_member's_sign": {"agree": 3, "disagree": 0}, "on_each_pair's_order": {"agree": 2, "disagree": 1}}, "PBE0-D3(BJ) against ωB97M-V": {"on_each_member's_sign": {"agree": 3, "disagree": 0}, "on_each_pair's_order": {"agree": 2, "disagree": 0, "too_close_to_tell": 1}, "mean_difference": -0.0967, "mean_absolute_difference_as_percent_of_the_mean_size": 5.2, "mean_absolute_difference_in_changes_between_members_as_percent_of_their_mean_size": 48.1}, "r²SCAN-D4 against ωB97M-V": {"on_each_member's_sign": {"agree": 3, "disagree": 0}, "on_each_pair's_order": {"agree": 2, "disagree": 1}, "mean_difference": -0.0533, "mean_absolute_difference_as_percent_of_the_mean_size": 6.8, "mean_absolute_difference_in_changes_between_members_as_percent_of_their_mean_size": 69.2}, "B2GP-PLYP-D3(BJ) against ωB97M-V": {"on_each_member's_sign": {"agree": 3, "disagree": 0}, "on_each_pair's_order": {"agree": 2, "disagree": 0, "too_close_to_tell": 1}, "mean_difference": -0.0767, "mean_absolute_difference_as_percent_of_the_mean_size": 3.2, "mean_absolute_difference_in_changes_between_members_as_percent_of_their_mean_size": 15.4}, "CCSD(T) against ωB97M-V": {"on_each_member's_sign": {"agree": 3, "disagree": 0}, "on_each_pair's_order": {"agree": 2, "disagree": 0, "too_close_to_tell": 1}, "mean_difference": -0.133, "mean_absolute_difference_as_percent_of_the_mean_size": 5.6, "mean_absolute_difference_in_changes_between_members_as_percent_of_their_mean_size": 15.4}}}]}